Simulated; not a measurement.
{"formula": "Sr2RuPtIn4", "space_group": "Amm2", "property": "orbital make-up of the electronic states", "method": {"name": "r²SCAN, with Löwdin's projections of the states", "program": "our DFT code", "known_error": "In our tests on 61 crystals, our DFT code and VASP agreed within 0.05 eV on a centre and 1 point on a share nine times in ten, but another choice of orbitals often changes a share by 10 to 60% of itself, and typically moves a centre by 0.1 eV, or by 0.3 for an early metal's d and 0.7 for a metal's p."}, "notes": ["Our DFT code projects the states on free atoms' orbitals, made orthogonal by Löwdin's method, and our own script averages over energy, so counts and shares are approximate.", "A shell's centre is the mean energy of the middle 80% of its filled states, over all its element's atoms, and its marks are the means around their 10% and 90% points. Its count includes its share of the bonds, so a formally empty shell has one too.", "Energies are from the Fermi level, and states are counted down to −12 eV, or −17 for In 5s and In 5p. A shell may have gaps between its marks, so its centre is a mean and needn't be a level. Weight in a distant band can pull a mark far out, and the centre too.", "Densities of states are of both spins, and are converged to about 5%, except beside narrow peaks and in dips. Those at the Fermi level are averaged over about 0.1 eV, so beside a steep edge they take in its tail.", "The rest of the states lies in shells that aren't named, such as most elements' outer s, or in no orbital, as between the atoms. Most metals' empty p shells aren't projected on, so their neighbours' counts and shares take in part of that weight.", "The empty d shell of Sr is projected on for the shares, and not for the counts.", "The d shell of Sr is wide enough to take in part of the neighbours' states, so its weight at the Fermi level can be too high.", "These states are calculated without spin–orbit coupling, which would split In 5p and Pt 5d."], "structure": {"cell": {"a": 8.006, "b": 4.403, "c": 11.149}, "sites": [["Sr", "2a", 0, 0, 0], ["Sr", "2b", 0.5, 0, 0.117], ["Ru", "2a", 0, 0, 0.2762], ["Pt", "2b", 0.5, 0, 0.8381], ["In", "4c", 0.1921, 0, 0.7132], ["In", "4c", 0.3, 0, 0.4]], "relaxed_in": "r²SCAN", "starting_structure": "a calculated one from the Open Quantum Materials Database"}, "values": {"filled_shells": {"Ru 4d": {"electrons_per_atom": 7.7, "centre_eV": -1.44, "lower_mark_eV": -3.0, "upper_mark_eV": -0.5}, "Pt 5d": {"electrons_per_atom": 9.2, "centre_eV": -3.19, "lower_mark_eV": -4.4, "upper_mark_eV": -1.9}, "In 5s": {"electrons_per_atom": 1.3, "centre_eV": -5.59, "lower_mark_eV": -7.9, "upper_mark_eV": -1.8}, "In 5p": {"electrons_per_atom": 2.2, "centre_eV": -2.59, "lower_mark_eV": -6.2, "upper_mark_eV": -0.4}}, "states_at_the_fermi_level_per_eV_per_atom": 0.56, "mean_states_per_eV_per_atom_in_ranges_from_the_fermi_level": {"−1.5 to 0 eV": 0.74, "−0.3 to 0 eV": 0.58, "0 to 0.3 eV": 0.54, "0 to 1.5 eV": 0.43}, "shares_at_the_fermi_level_percent": {"In 5p": 41, "Ru 4d": 28, "Sr 4d": 16, "In 5s": 5, "Pt 5d": 3, "the rest": 7}, "states_at_the_fermi_level_per_eV_per_atom_of_its_element": {"Sr 4d": 0.35, "Ru 4d": 1.24, "Pt 5d": 0.15, "In 5s": 0.053, "In 5p": 0.46}}, "ground_state": {"method": "r²SCAN", "program": "our DFT code", "energy_above_hull_meV_per_atom": 98, "magnetic_order": "none"}, "notes_on_the_results": {"notes": ["Within 1.5 eV of the Fermi level the density of states, per eV and atom and averaged over about 0.1 eV, is highest (1.18) at −1.20 eV. It stays above half of that from −2.48 to −0.58 eV, which reaches beyond those 1.5 eV. Within 1.5 eV of the Fermi level it is lowest (0.28) at the upper end of that range."]}, "run_times": {"this_property": ["Our DFT code, r²SCAN single point with density of states, 2 runs (8 atoms, 405 k-points, 2,048-point k-mesh for the density of states): 89 s to 2.7 min each on 16 vCPUs (Intel Xeon).", "Of these, the runs added for the analysis of the shells (methods run: r²SCAN) used 43 vCPU-minutes.", "Of these, the runs added for the analysis of the Fermi level (methods run: r²SCAN) used 24 vCPU-minutes.", "A calculation may also rest on runs that weren't added for it."]}}